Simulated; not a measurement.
{"formula": "Cu2Au2Se7", "space_group": "P-1", "property": "refractive index and optical absorption", "method": {"name": "r²SCAN+rVV10 by independent particles, moved to HSE06's gap, without excitons, local fields, phonons or spin–orbit coupling", "program": "dft", "known_error": "In our tests on 54 crystals with direct gaps over 1.2 eV, it missed the refractive index measured below the gap by 3% on average, while Abbe numbers were about a quarter too high, and absorption near the edge was often only half the measured."}, "notes": ["Local fields, which are strong in a molecule or a molecular ion, would lower the index most along its bonds, and can halve the birefringence. If p, d or f levels of Au form a band edge, spin–orbit coupling mixes them, which can brighten a weak or forbidden transition, though not one that parity forbids, and can shrink the spread between polarisations.", "The onsets share the error of HSE06's gap. In our tests on 80 compounds of Cu or Ag, HSE06 missed the measured gap by 0.35 eV on average, and was usually too narrow.", "Coordinates of k are in the reciprocal axes of the conventional cell.", "The remaining notes are on the crystal's structure and ground state.", "r²SCAN+rVV10 puts Cu's and Ag's filled d levels too high, so such a compound's gap is typically 0.6 to 1.1 eV too narrow, and can close."], "values": {"refractive_index_at_long_wavelengths": 3.71, "electronic_permittivity": 13.7, "refractive_index_at_589_nm": 3.41, "refractive_index_at_589_nm_by_polarisation": {"at 55° from a": 3.04, "at 28° from b": 2.75, "at 26° from c": 4.35}, "birefringence_at_long_wavelengths": 1.204, "birefringence_at_589_nm": 1.6, "abbe_number": null, "onset_of_direct_absorption_at_1_per_μm_eV": 1.14, "onset_above_band_gap_eV": 0.37, "onset_of_direct_absorption_at_10_per_μm_eV": 1.34, "direct_absorption_at_589_nm_per_μm": 41, "efficiency_of_an_ideal_solar_cell_0.5_μm_thick_by_direct_absorption_percent": 19.2}, "structure": {"cell": {"a": 5.551, "b": 7.295, "c": 7.815, "alpha": 112.77, "beta": 98.75, "gamma": 100.02}, "sites": [["Cu", "2i", 0.325, 0.3072, 0.1067], ["Au", "2i", 0.1361, 0.2778, 0.6357], ["Se", "1a", 0, 0, 0], ["Se", "2i", 0.1625, -0.0016, 0.3367], ["Se", "2i", 0.2173, 0.5306, 0.9759], ["Se", "2i", 0.3756, 0.5803, 0.6047]], "relaxed_in": "r²SCAN+rVV10", "starting_structure": "a calculated one from the Alexandria database"}, "ground_state": {"method": "r²SCAN+rVV10", "program": "dft", "energy_above_hull_meV_per_atom": 143, "magnetic_order": "none"}, "notes_on_the_results": {"notes": ["Every transition is moved up by 0.54 eV, which makes the least direct gap 1.11 eV, as in HSE06. The band gap in HSE06 is 0.77 eV, and without phonons nothing is absorbed between the two.", "The transition across r²SCAN+rVV10's least direct gap, at a point near k = (0.23, −0.02, 0.1), is weak: its Kane energy 2|p|²/m is 0.24 eV, as a mean over polarisations. The first transition at that point whose mean Kane energy is 1 eV or more lies 2.59 eV higher.", "Some polarisation reaches 1 per μm at 1.11 eV, and at 1.23 eV all of them do, a spread of 0.12 eV. The first polarisation lies at 17° from c and the last at 30° from a, 85° apart.", "Up to 8 eV, the mean ε₂, smoothed by 0.1 eV, has a peak of 17 at 1.9 eV.", "Light of 589 nm lies above the direct gap, so the index there is the real part of a complex one, which we haven't tested and which can change fast with the wavelength. The mean index doesn't rise from 656 nm to 486, where it is 4.12 and 3.29, so it has no Abbe number.", "Sunlight (AM1.5G) offers 56.3 mA/cm² above the band gap of 0.77 eV, of which a film 500 nm thick on a mirror, with no reflection at its front, absorbs 43.1 by direct transitions. With only the radiative loss of a perfect absorber with that gap, a film's efficiency would be 19.2%."]}, "run_times": {"this_property": ["HSE06 single point with band energies (11 atoms, 60 k-points, bands at 11 k-points): 32 s on 16 vCPUs (AMD EPYC).", "HSE06 single point (11 atoms, 60 k-points): 41 s on 16 vCPUs (AMD EPYC).", "r²SCAN+rVV10 single point with independent-particle optics (11 atoms, 140 k-points, 145 bands, k·p interpolation between the k-points): 44 s on 16 vCPUs (AMD EPYC).", "r²SCAN+rVV10 single point with independent-particle optics (11 atoms, 140 k-points, 1 k-point for the optics, 17 empty bands): 29 s on 16 vCPUs (AMD EPYC).", "Together these used 39 vCPU-minutes."]}}